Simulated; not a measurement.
{"formula": "Cu2MgSiSe4", "space_group": "Pmn2_1", "property": "point defect", "of": {"defect": "P on Si's site"}, "method": {"name": "r²SCAN supercell at one k-point, searched from several starting structures in PBEsol, corrected for its size, and set against HSE06's band edges, with the energies of the states that are stable or nearly so from a larger supercell of 160 atoms", "program": "VASP 6.6.1, with our DFT code for the band edges and the permittivity, and pydefect 0.10.1 for the correction", "known_error": "Twenty donors' levels were 0.15 eV from measured ones on average, but the seven deeper than 0.1 eV were 0.4 off and the worst 1.4; formation energies were 0.5 eV off for Schottky and Frenkel pairs, nearly all in halides, and a like calculation of neutral oxygen vacancies was 0.8 eV off; those tests had no larger supercell."}, "notes": ["Charges from +1 to −1 were calculated, in a supercell of 64 atoms whose images lie 12.3 Å apart. There, at one mean-value k-point, away from Γ, VASP relaxed 13 defect structures with PBEsol, and then, with r²SCAN, the best at each charge that the defect held. A relaxation stops, often at its first step in the second functional, once it is predicted to gain under 4 meV more in the first or 8 meV in the second, and that gain is counted. One that runs out of steps may have up to 50 meV left. The size correction (after Kumagai and Oba) uses a static permittivity of 8.8 to 9.3 by axis.", "Only the nearest neighbours are listed, so longer bonds may be left out.", "The remaining notes are on the crystal's structure and ground state.", "r²SCAN puts Cu's and Ag's filled d levels too high, so such a compound's gap is typically 0.6 to 1.1 eV too narrow, and can close."], "structure": {"cell": {"a": 7.955, "b": 6.782, "c": 6.514}, "sites": [["Cu", "4b", 0.2474, 0.177, 0], ["Mg", "2a", 0, 0.3461, 0.4889], ["Si", "2a", 0, 0.6764, 0.9913], ["Se", "2a", 0, 0.3533, 0.8868], ["Se", "2a", 0, 0.6967, 0.344], ["Se", "4b", 0.2315, 0.8409, 0.8678]], "relaxed_in": "r²SCAN", "starting_structure": "a measured one from the Crystallography Open Database"}, "values": {"host_band_gap_eV": 2.1, "stable_charges": [1, 0, -1], "transition_levels": [{"charges": "+1/0", "above_valence_band_eV": 1.06, "below_conduction_band_eV": 1.04}, {"charges": "0/-1", "above_valence_band_eV": 1.5, "below_conduction_band_eV": 0.6}], "formation_energy_with_fermi_level_at_valence_band_top_eV": {"+1": 0.95, "0": 2.02, "-1": 3.51}, "formation_energy_with_fermi_level_in_mid_gap_eV": 2.0, "growth_for_these_energies": {"favours_the_defect": "most", "chemical_potentials_from_elements_at_0_K_eV": {"P": -0.37, "Si": -0.53}, "in_equilibrium_with": ["the phases into which the crystal would decompose, in its place", "elemental Cu", "solid Cu₃SiSe₄ from OQMD", "solid Mg₂SiSe₄ from the Materials Project", "solid Cu₂P from Alexandria", "solid MgSe from the Materials Project"]}, "unpaired_electrons": {"+1": 0, "0": 1, "-1": 0}, "capture_of_a_carrier": {"charge_before": 0, "captures": "hole", "zero_phonon_line_eV": 1.07, "relaxation_energy_eV": 0.24, "mean_phonon_energy_meV": 22, "huang_rhys_factor": 10.6, "classical_barrier_to_nonradiative_capture_eV": 0.73, "emission_peak_if_radiative_eV": 0.83, "emission_width_at_300_K_eV": 0.27}}, "ground_state": {"method": "r²SCAN", "program": "our DFT code", "energy_above_hull_meV_per_atom": 14, "magnetic_order": "none"}, "notes_on_the_results": {"notes": ["Aligned by the mean electrostatic potential, HSE06's valence-band top lies 0.65 eV below r²SCAN's, and its conduction-band bottom 0.11 eV above r²SCAN's, whose gap is 1.34 eV with the supercell's settings. Unless it is said below, a deep level stays put while those edges move, so its depth changes by that edge's shift.", "With r²SCAN, VASP also relaxed the states that are stable or nearly so in a larger supercell, of 160 atoms whose images lie 15.9 Å apart, and corrected them likewise. That changed their energies by −0.02 eV at +1, +0.02 eV at 0 and +0.06 eV at −1. The results include those changes, while the structures, the relaxation that follows a capture and any other state's energy are the first cell's. Counting from the valence-band top, the first cell alone gave (+1/0) at 1.03 eV; (0/−1) at 1.45 eV.", "At a charge of +1, it has 4 Se at 2.29 Å, where Si had 4 Se at 2.30 Å. At a charge of 0, with one unpaired electron and 70% of the atoms' spin on one P and four Se, it has 4 Se at 2.36 to 2.39 Å, where Si had 4 Se at 2.30 Å. At a charge of −1, it has 4 Se at 2.41 to 2.55 Å, where Si had 4 Se at 2.30 Å.", "These energies put the crystal 14 meV per atom above its competing phases of other formulas, which is within the functional's error, so it is taken as level with them, which narrows the chemical potentials' range or fixes them.", "At a charge of 0 the defect can capture a hole from the valence-band top, which frees 1.07 eV. The atoms then move, by 2.4 amu^½ Å in mass-weighted distance, and give 0.24 eV to phonons, so the emission peaks at 0.83 eV. Of that relaxation, 0.04 eV is the correction for the cell's size, mostly for the ions' polarisation beyond it. The motion and its forces are only those within the cell. By the forces that set off that motion, the phonons' mean energy is 22 meV, and so the Huang–Rhys factor is 11. That makes the band 0.17 eV wide at half its height in the cold, and 0.27 eV at 300 K. The two states' parabolas cross 0.73 eV up, which is the classical barrier to capture without light. Any error in HSE06's gap passes into these energies. Stiff modes rule the phonons' mean energy, so the Huang–Rhys factor is a lower bound. In our tests in GaN, this method's emission peaks were 0.15 to 0.9 eV too low."]}, "run_times": {"this_property": ["Our DFT code, r²SCAN single point (16 atoms, 36 k-points): 23 s on 4 vCPUs (AMD EPYC).", "Our DFT code, HSE06 single point with band energies (16 atoms, 54 k-points, bands at 5 k-points): 5.0 min on 16 vCPUs (AMD EPYC).", "Our DFT code, r²SCAN single point with band energies (16 atoms, 54 k-points, bands at 4 k-points): 20 s on 4 vCPUs (AMD EPYC).", "Our DFT code, r²SCAN DFPT Γ-point phonons, permittivity and Born charges with their ground state (16 atoms, 72 k-points, further k-points of its own for the field's response): 10 min on 4 vCPUs (Intel Xeon 6975P-C).", "pydefect, finite-size charge corrections, 16 runs: 2 to 3 s each on 4 vCPUs (AMD EPYC), summing to 41 s.", "Its runs, timed or not, include those on the perfect crystal, and any on an element, but not those behind its hull of competing phases."]}}